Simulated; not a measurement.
{"formula": "Pt2TaGa", "space_group": "P4/mmm", "property": "orbital make-up of the electronic states", "method": {"name": "r²SCAN, with Löwdin's projections of the states", "program": "our DFT code", "known_error": "In our tests on 61 crystals, our DFT code and VASP agreed within 0.05 eV on a centre and 1 point on a share nine times in ten, but another choice of orbitals often changes a share by 10 to 60% of itself, and typically moves a centre by 0.1 eV, or by 0.3 for an early metal's d and 0.7 for a metal's p."}, "notes": ["Our DFT code projects the states on free atoms' orbitals, made orthogonal by Löwdin's method, and our own script averages over energy, so counts and shares are approximate.", "A shell's centre is the mean energy of the middle 80% of its filled states, over all its element's atoms, and its marks are the means around their 10% and 90% points. Its count includes its share of the bonds, so a formally empty shell has one too.", "Energies are from the Fermi level, and states are counted down to −12 eV, or −17 for Ta 5d, Ga 4s and Ga 4p. A shell may have gaps between its marks, so its centre is a mean and needn't be a level. Weight in a distant band can pull a mark far out, and the centre too.", "Densities of states are of both spins, and are converged to about 5%, except beside narrow peaks and in dips. Those at the Fermi level are averaged over about 0.1 eV, so beside a steep edge they take in its tail.", "The rest of the states lies in shells that aren't named, such as most elements' outer s, or in no orbital, as between the atoms. Most metals' empty p shells aren't projected on, so their neighbours' counts and shares take in part of that weight.", "These states are calculated without spin–orbit coupling, which would split Pt 5d and Ta 5d."], "values": {"filled_shells": {"Pt 5d": {"electrons_per_atom": 8.9, "centre_eV": -4.44, "lower_mark_eV": -6.5, "upper_mark_eV": -2.3}, "Ta 5d": {"electrons_per_atom": 4.0, "centre_eV": -2.99, "lower_mark_eV": -6.2, "upper_mark_eV": -0.5}, "Ga 4s": {"electrons_per_atom": 1.1, "centre_eV": -8.25, "lower_mark_eV": -11.5, "upper_mark_eV": -2.7}, "Ga 4p": {"electrons_per_atom": 2.3, "centre_eV": -5.4, "lower_mark_eV": -9.7, "upper_mark_eV": -1.4}}, "states_at_the_fermi_level_per_eV_per_atom": 0.74, "mean_states_per_eV_per_atom_in_ranges_from_the_fermi_level": {"−1.5 to 0 eV": 0.47, "−0.3 to 0 eV": 0.65, "0 to 0.3 eV": 0.64, "0 to 1.5 eV": 0.57}, "shares_at_the_fermi_level_percent": {"Pt 5d": 40, "Ta 5d": 36, "Ga 4p": 12, "Ga 4s": 4, "the rest": 8}, "states_at_the_fermi_level_per_eV_per_atom_of_its_element": {"Pt 5d": 0.6, "Ta 5d": 1.06, "Ga 4s": 0.12, "Ga 4p": 0.36}}, "structure": {"cell": {"a": 2.87, "c": 7.503}, "sites": [["Pt", "2g", 0, 0, 0.2631], ["Ta", "1c", 0.5, 0.5, 0], ["Ga", "1d", 0.5, 0.5, 0.5]], "relaxed_in": "r²SCAN", "starting_structure": "a calculated one from the Alexandria database"}, "ground_state": {"method": "r²SCAN", "program": "our DFT code", "energy_above_hull_meV_per_atom": 141, "magnetic_order": "none"}, "notes_on_the_results": {"notes": ["Within 1.5 eV of the Fermi level the density of states, per eV and atom and averaged over about 0.1 eV, is highest (0.78) at −0.05 eV. Within 1.5 eV of the Fermi level it is lowest (0.37) at −0.60 eV."]}, "run_times": {"this_property": ["Our DFT code, r²SCAN single point with density of states (4 atoms, 720 k-points, 4,761-point k-mesh for the density of states): 35 s on 4 vCPUs (Intel Xeon)."]}}